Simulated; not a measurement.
{"formula": "Sn4Se3S", "space_group": "Pm", "property": "surface energy and band edges", "of": {"face": "(0 0 1)", "terminations": ["Sn, with Se at 0.27 Å beneath it as cut", "Sn, with Se at 0.36 Å, Se at 2.74 Å, Sn at 3.07 Å and Sn at 5.69 Å beneath it as cut"]}, "method": {"name": "r²SCAN+rVV10 on a slab", "program": "dft"}, "notes": ["The cut breaks only long contacts, 5.4 Sn–Se (3.47 Å) per nm², for the two new faces together.", "The slab's two sides differ, so its energy and stress are their means, and any pair of numbers is in the order of the terminations.", "The slab is bare and stoichiometric. A learned potential (PET-OMat) chose its cut.", "The values leave out spin–orbit coupling."], "caution": "Some of these results are doubtful; see the notes after them.", "values": {"mean_surface_energy_J_per_m2": null, "ionisation_energy_eV": null, "electron_affinity_eV": null}, "structure": {"cell": {"a": 4.559, "b": 4.079, "c": 11.425, "beta": 90.15}, "sites": [["Sn", "1a", 0, 0, 0], ["Sn", "1a", 0.2405, 0, 0.502], ["Sn", "1b", 0.4662, 0.5, 0.2595], ["Sn", "1b", 0.7451, 0.5, 0.7711], ["Se", "1a", 0.3438, 0, 0.7416], ["Se", "1a", 0.8715, 0, 0.2362], ["Se", "1b", 0.8398, 0.5, 0.5332], ["S", "1b", 0.3674, 0.5, 0.0335]], "relaxed_in": "r²SCAN+rVV10", "starting_structure": "a calculated one from the Open Quantum Materials Database", "slab": {"atoms": 16, "thickness_A": 22.9, "surface_cell": {"a": 4.08, "b": 4.56, "gamma": 90.0}}}, "ground_state": {"method": "r²SCAN+rVV10", "program": "dft", "energy_above_hull_meV_per_atom": 3, "magnetic_order": "none"}, "notes_on_the_results": {"notes": ["As cut, the slab has an electric field inside, from a polar cut or from charge that passes between its sides, and it wasn't relaxed. Another termination of this face needn't have one. Such a field tilts a slab's levels, and makes its energy depend on its thickness. So its figures are unreliable, and none is given as a value.", "The remaining notes are on the crystal's structure and ground state.", "At its size, the gap in r²SCAN+rVV10 is typically 20 to 40% too narrow, by our tests, and can be under half the real one."], "on_the_method": {"known_error": "None applies, since it gives no value."}}, "run_times": {"this_property": ["The learned potential PET-OMat, first guess at the structure, which DFT may not use (8 atoms): 15 s on 4 vCPUs (AMD EPYC).", "The learned potential PET-OMat, screening and relaxations of candidate slabs, 4 runs (at most 128 atoms): from 55 s (1 face) to 2.2 min (12 faces) on 16 vCPUs (AMD EPYC), summing to 5.0 min.", "r²SCAN+rVV10 single point, 18 runs: from 12 s (16 atoms, 49 k-points, cell with vacuum) to 1.8 min (40 atoms, 70 k-points, cell with vacuum) on 16 vCPUs (AMD EPYC), summing to 11 min.", "r²SCAN+rVV10 single point, 8 runs: from 15 s (8 atoms, 168 k-points) to 40 s (24 atoms, 8 k-points, cell with vacuum) on 4 vCPUs, summing to 3.7 min.", "r²SCAN+rVV10 relaxation in a fixed cell, 8 runs (12 k-points, cell with vacuum): from 34 s (24 atoms, 7 steps) to 86 s (40 atoms, 8 steps) on 16 vCPUs (AMD EPYC), summing to 7.2 min.", "r²SCAN+rVV10 single point with band energies, 4 runs (40 atoms, bands at 21 k-points, cell with vacuum): from 76 s to 90 s (both of those: 21 k-points) on 16 vCPUs (AMD EPYC), summing to 5.6 min.", "r²SCAN+rVV10 single point with band energies, 2 runs (8 atoms, bands at 1 k-point): 11 s (96 k-points) and 14 s (72 k-points) on 4 vCPUs.", "HSE06 single point with band energies (8 atoms, 72 k-points, bands at 6 k-points): 23 s on 16 vCPUs (AMD EPYC).", "HSE06 single point, 4 runs (24 atoms, 8 k-points, cell with vacuum): 51 to 85 s each on 16 vCPUs (AMD EPYC), summing to 4.9 min.", "Together these used 9.4 vCPU-hours.", "These runs were for 6 cuts of its faces together."]}}